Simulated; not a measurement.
{"formula": "Ru3Rh13", "space_group": "Amm2", "property": "electric field gradients and quadrupole couplings", "method": {"name": "r²SCAN", "program": "dft", "known_error": "In our tests on 74 crystals, 83 quadrupole couplings of various elements lay typically 10% from the measured ones, and within 25% four times in five, though small ones can be far off."}, "notes": ["The gradients are for atoms at rest. Vzz is the tensor's principal value of largest size. A coupling is the size of eQVzz/h, for the isotope's tabulated quadrupole moment Q (Stone, IAEA, INDC(NDS)-0833, 2021). A site's number counts its element's sites in the structure's order."], "caution": "Some of these results are doubtful; see the notes after them.", "structure": {"cell": {"a": 7.583, "b": 7.603, "c": 7.588}, "sites": [["Ru", "2a", 0, 0, 0], ["Ru", "4c", 0.2486, 0, 0.2442], ["Rh", "2a", 0, 0, 0.4933], ["Rh", "2b", 0.5, 0, 0.4949], ["Rh", "2b", 0.5, 0, 0.9984], ["Rh", "4c", 0.2488, 0, 0.7469], ["Rh", "4d", 0, 0.2481, 0.2463], ["Rh", "4e", 0.5, 0.2476, 0.246], ["Rh", "8f", 0.2489, 0.2492, 0.996]], "relaxed_in": "r²SCAN", "starting_structure": "a calculated one from the Alexandria database"}, "values": {"sites": {"Ru1": {"Vzz_1e21_V_per_m2": 0.41, "asymmetry": 0.53, "Vzz_axis": "along c", "isotope": "101Ru", "quadrupole_coupling_size_MHz": 4.51, "highest_NQR_line_MHz": 1.29}, "Ru2": {"Vzz_1e21_V_per_m2": -0.78, "asymmetry": 0.79, "Vzz_axis": "at 14° to its shortest bond (to Ru)", "isotope": "101Ru", "quadrupole_coupling_size_MHz": 8.64, "highest_NQR_line_MHz": 2.37}, "Rh1": {"Vzz_1e21_V_per_m2": null}, "Rh2": {"Vzz_1e21_V_per_m2": -0.29, "asymmetry": 0.48}, "Rh3": {"Vzz_1e21_V_per_m2": null}, "Rh4": {"Vzz_1e21_V_per_m2": null}, "Rh5": {"Vzz_1e21_V_per_m2": null}, "Rh6": {"Vzz_1e21_V_per_m2": null}, "Rh7": {"Vzz_1e21_V_per_m2": null}}}, "ground_state": {"method": "r²SCAN", "program": "dft", "energy_above_hull_meV_per_atom": 19, "magnetic_order": "none"}, "notes_on_the_results": {"notes": ["In 10²¹ V/m², Vzz comes out as −0.39 (asymmetry 0.66) at Rh1, +0.2 (asymmetry 0.20) at Rh3, −0.38 (asymmetry 0.67) at Rh4, +0.22 (asymmetry 0.26) at Rh5, −0.44 (asymmetry 0.06) at Rh6 and −0.47 (asymmetry 0.75) at Rh7. That isn't given as a value, since it changes much with the k-points.", "At Ru1, a coarser mesh of k-points changes the gradient by 12%.", "At Ru2, a coarser mesh of k-points changes the gradient by 9%.", "By Löwdin's projections, Ru1's d orbitals hold 7.17 electrons, and dxy + dx²−y² − (dxz + dyz)/2 − dz² is 0.00, with z along the axis of Vzz; Ru2's d orbitals hold 7.16 electrons, and dxy + dx²−y² − (dxz + dyz)/2 − dz² is 0.00, with z along the axis of Vzz. These counts move charge from anions to cations, so they compare only between sites with like neighbours, and to about 0.03 electron. A positive imbalance makes Vzz more positive, but uneven p orbitals, which aren't counted, often outweigh it.", "At Rh2, a coarser mesh of k-points may change the gradient by up to a quarter, or by 0.04 × 10²¹ V/m² where it is small."]}, "run_times": {"this_property": ["r²SCAN single point with electric field gradients, 2 runs (16 atoms): 42 s (392 k-points) and 1.8 min (864 k-points) on 16 vCPUs (Intel Xeon).", "r²SCAN single point (16 atoms, 392 k-points): 44 s on 16 vCPUs (Intel Xeon).", "Together these used 51 vCPU-minutes."]}}